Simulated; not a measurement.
{"formula": "HfTiAgAu", "space_group": "P4mm", "property": "orbital make-up of the electronic states", "method": {"name": "r²SCAN, with Löwdin's projections of the states", "program": "our DFT code", "known_error": "In our tests on 61 crystals, our DFT code and VASP agreed within 0.05 eV on a centre and 1 point on a share nine times in ten, but another choice of orbitals often changes a share by 10 to 60% of itself, and typically moves a centre by 0.1 eV, or by 0.3 for an early metal's d and 0.7 for a metal's p."}, "notes": ["Our DFT code projects the states on free atoms' orbitals, made orthogonal by Löwdin's method, and our own script averages over energy, so counts and shares are approximate.", "A shell's centre is the mean energy of the middle 80% of its filled states, over all its element's atoms, and its marks are the means around their 10% and 90% points. Its count includes its share of the bonds, so a formally empty shell has one too.", "Energies are from the Fermi level, and states are counted down to −12 eV, or −17 for Hf 5d and Ti 3d. A shell may have gaps between its marks, so its centre is a mean and needn't be a level. Weight in a distant band can pull a mark far out, and the centre too.", "Densities of states are of both spins, and are converged to about 5%, except beside narrow peaks and in dips. Those at the Fermi level are averaged over about 0.1 eV, so beside a steep edge they take in its tail.", "The rest of the states lies in shells that aren't named, such as most elements' outer s, or in no orbital, as between the atoms. Most metals' empty p shells aren't projected on, so their neighbours' counts and shares take in part of that weight.", "These states are calculated without spin–orbit coupling, which would split Au 5d and Hf 5d."], "caution": "The crystal's structure or ground state is in some doubt; see the notes after the results.", "values": {"filled_shells": {"Hf 5d": {"electrons_per_atom": 3.2, "centre_eV": -2.1, "lower_mark_eV": -5.8, "upper_mark_eV": -0.5}, "Ti 3d": {"electrons_per_atom": 2.9, "centre_eV": -1.25, "lower_mark_eV": -4.2, "upper_mark_eV": -0.3}, "Ag 4d": {"electrons_per_atom": 9.7, "centre_eV": -5.28, "lower_mark_eV": -6.4, "upper_mark_eV": -4.1}, "Au 5d": {"electrons_per_atom": 9.5, "centre_eV": -5.31, "lower_mark_eV": -6.4, "upper_mark_eV": -3.9}}, "states_at_the_fermi_level_per_eV_per_atom": 0.55, "mean_states_per_eV_per_atom_in_ranges_from_the_fermi_level": {"−1.5 to 0 eV": 0.84, "−0.3 to 0 eV": 0.55, "0 to 0.3 eV": 0.44, "0 to 1.5 eV": 0.73}, "shares_at_the_fermi_level_percent": {"Ti 3d": 41, "Hf 5d": 25, "Au 5d": 2, "Ag 4d": 2, "the rest": 30}, "states_at_the_fermi_level_per_eV_per_atom_of_its_element": {"Hf 5d": 0.55, "Ti 3d": 0.89, "Ag 4d": 0.035, "Au 5d": 0.045}}, "structure": {"cell": {"a": 3.407, "c": 6.258}, "sites": [["Hf", "1a", 0, 0, 0], ["Ti", "1b", 0.5, 0.5, 0.2806], ["Ag", "1a", 0, 0, 0.5065], ["Au", "1b", 0.5, 0.5, 0.7585]], "relaxed_in": "r²SCAN", "starting_structure": "a calculated one from the Alexandria database"}, "ground_state": {"method": "r²SCAN", "program": "our DFT code", "energy_above_hull_meV_per_atom": 39, "magnetic_order": "antiferromagnetic"}, "notes_on_the_results": {"notes": ["Within 1.5 eV of the Fermi level the density of states, per eV and atom and averaged over about 0.1 eV, is highest (1.58) at −1.00 eV. It stays above half of that from −1.48 to −0.73 eV. Within 1.5 eV of the Fermi level it is lowest (0.37) at +0.45 eV.", "The remaining notes are on the crystal's structure and ground state.", "Only some starts reach its moments, and DFT often gives such a metal moments that the real one lacks, so this one's may not be real."]}, "run_times": {"this_property": ["Our DFT code, r²SCAN single point with density of states (8 atoms, 8×8×8 k-mesh, 15×15×15 k-mesh for the density of states, spin-polarised): 42 s on 16 vCPUs (AMD EPYC)."]}}